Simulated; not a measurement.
{"formula": "Ti4VN4", "space_group": "I4/m", "property": "relaxed structure and formation energy", "method": {"name": "r²SCAN", "program": "dft", "known_error": "On magnetic metals in our tests, it missed measured formation enthalpies by 0.08 eV per atom and volumes by 2% on average. Its competing phases and elements may have used any of our builds. Put on one zero, their energies agreed within 0.13 meV per atom in nine of ten, but about one magnetic run in fifty ended in another state."}, "notes": ["A learned potential took the relaxation's first steps, and DFT finished it. No distortion of lower symmetry was looked for, except any that an order of spins or orbitals brings, so the crystal may be unstable against one.", "The hull is built from a list of measured and predicted phases of these elements, in the same method. Most of those were relaxed by a learned potential and then loosely by DFT, which in a few left the potential's cell as it was.", "In our tests the cohesive energies of 22 transition metals missed by 0.4 eV per atom on average, and a compound carries its elements' errors in proportion.", "The states at the Fermi level are averaged over about 0.1 eV.", "The formation energy is relative to ω-Ti (lower in r²SCAN than its usual form), bcc V and N₂ molecules.", "Our list of phases has no other structure of this formula, so none was compared.", "r²SCAN can give a metal moments that are too large, or that the real one lacks, and can choose the wrong order."], "structure": {"cell": {"a": 6.623, "c": 4.227}, "sites": [["Ti", "8h", 0.1902, 0.3905, 0], ["V", "2a", 0, 0, 0], ["N", "8h", 0.1007, 0.7, 0]], "relaxed_in": "r²SCAN", "before_relaxation": {"source": "a calculated one from the Alexandria database", "space_group": "I4/m", "cell": {"a": 6.603, "c": 4.272}, "sites": [["Ti", "8h", 0.1924, 0.3934, 0], ["V", "2a", 0, 0, 0], ["N", "8h", 0.0994, 0.7033, 0]]}}, "values": {"formation_energy_eV_per_atom": -1.722, "energy_above_hull_meV_per_atom": 25, "cohesive_energy_eV_per_atom": 6.45, "band_gap_eV": 0.0, "states_at_fermi_level_per_eV_per_atom": 0.35, "unenhanced_sommerfeld_coefficient_mJ_per_K2_per_mol_of_atoms": 0.83, "density_g_per_cm3": 5.35, "volume_Å3_per_atom": 10.3, "magnetic_order": "ferromagnetic", "kind_of_order_is_decided_in_this_method": true, "net_moment_μB_per_formula_unit": 1.37, "dimensions_of_bonding": 3, "is_polar": false, "nearest_neighbours_Å": {"Ti–N": 2.02, "V–N": 2.1}, "neighbours": {"Ti": "5 N at 2.02 to 2.13 Å, 3 V (1 at 2.88 and 2 at 3.03 Å) and 9 Ti at 2.91 to 3.08 Å", "V": "4 N at 2.10 Å and 12 Ti (4 at 2.88 and 8 at 3.03 Å)", "N": "5 Ti at 2.02 to 2.13 Å and 1 V at 2.10 Å"}, "lowest_mixture_of_other_formulas": [{"formula": "Ti6N5", "space_group": "C2/m", "share_of_atoms": 0.611, "formation_energy_eV_per_atom": -1.854, "structure_is_from": "Alexandria"}, {"formula": "TiN", "space_group": "Fm-3m", "share_of_atoms": 0.222, "formation_energy_eV_per_atom": -1.943, "structure_is_from": "the Materials Project"}, {"formula": "V2N", "space_group": "P-31m", "share_of_atoms": 0.167, "formation_energy_eV_per_atom": -1.094, "structure_is_from": "the Materials Project"}], "energy_above_that_mixture_meV_per_atom": 25}, "notes_on_the_results": {"notes": ["Through its 5 N, Ti shares edges with 7 Ti and 1 V, and corners with 6 Ti (Ti–N–Ti 95 to 177°) and 3 V. Through its 4 N, V shares edges with 4 Ti, and corners with 12 Ti.", "The relaxed crystal is itself among the listed phases, one from Alexandria."]}, "run_times": {"relaxation_and_ground_state": ["The learned potential PET-OMat, first guess at the structure, which DFT may not use (9 atoms): 13 s on 4 vCPUs (AMD EPYC).", "r²SCAN single point, 8 runs (9 atoms): from 5 s (360 k-points, light settings) to 14 s (160 k-points, spin-polarised, light settings) on 4 vCPUs, summing to 63 s.", "r²SCAN single point, 12 runs (spin-polarised): from 11 s (18 atoms, 180 k-points, light settings) to 58 s (36 atoms, 360 k-points) on 16 vCPUs, summing to 4.6 min.", "r²SCAN relaxation, 3 runs: from 14 s (9 atoms, 384 k-points, 6 steps) to 72 s (18 atoms, 192 k-points, spin-polarised, 5 steps) on 4 vCPUs, summing to 2.3 min.", "r²SCAN relaxation, 2 runs (spin-polarised, 6 steps): 31 s (36 atoms, 96 k-points) and 44 s (18 atoms, 216 k-points) on 16 vCPUs.", "r²SCAN single point with band energies (9 atoms, 1,440 k-points, bands at 366 k-points, spin-polarised): 4 s on one H100 GPU.", "Together these used 1.8 vCPU-hours and 4 s of an H100."]}}